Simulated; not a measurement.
{"formula": "AsP3O9", "space_group": "Cc", "property": "Bader charges", "method": {"name": "r²SCAN, with Bader's analysis of the density", "program": "our DFT code", "known_error": "In our tests on over 100 crystals, our DFT code's and VASP's mean charges of an element differed by 0.01 e in the median, and by about 0.3 e at most, in perchlorates, where our DFT code's match a calculation with all the electrons."}, "notes": ["Sites are numbered by element in the order of the structure's list, and are given only where an element's atoms differ by 0.05 e or more.", "A Bader charge is not an oxidation state: in a salt it's usually smaller, and in an alloy it also counts how the atoms share the space.", "Our own script averages the atoms' charges, and gives any maximum of the density on a bond between two like atoms of a non-metal or metalloid to those atoms.", "The remaining notes are on the crystal's structure and ground state.", "The gap in r²SCAN is typically 20 to 30% too narrow, by our tests."], "values": {"mean_charges_e": {"As": 2.02, "P": 3.88, "O": -1.52}, "charges_of_unlike_sites_e": {"O1": -1.49, "O2": -1.46, "O3": -1.46, "O4": -1.6, "O5": -1.59, "O6": -1.6, "O7": -1.5, "O8": -1.5, "O9": -1.46}, "mean_basin_volumes_Å3": {"As": 12.3, "P": 2.9, "O": 16.1}}, "structure": {"cell": {"a": 13.294, "b": 6.799, "c": 9.454, "beta": 128.95}, "sites": [["As", "4a", 0, 0.2526, 0], ["P", "4a", 0.1352, 0.0749, 0.8059], ["P", "4a", 0.2325, 0.4139, 0.7127], ["P", "4a", 0.3538, 0.1062, 0.6594], ["O", "4a", 0.0291, 0.0863, 0.8154], ["O", "4a", 0.1304, 0.0881, 0.1912], ["O", "4a", 0.1424, 0.424, 0.0827], ["O", "4a", 0.145, 0.2759, 0.7321], ["O", "4a", 0.2563, 0.2884, 0.5906], ["O", "4a", 0.2714, 0.0536, 0.0025], ["O", "4a", 0.3522, 0.4682, 0.8923], ["O", "4a", 0.3881, 0.0346, 0.8318], ["O", "4a", 0.4669, 0.1605, 0.6652]], "relaxed_in": "r²SCAN", "starting_structure": "a calculated one from the Alexandria database"}, "ground_state": {"method": "r²SCAN", "program": "our DFT code", "energy_above_hull_meV_per_atom": 12, "magnetic_order": "none"}, "run_times": {"this_property": ["Our DFT code, r²SCAN single point with Bader charges (26 atoms, 135 k-points): 22 s on 16 vCPUs (AMD EPYC)."]}}